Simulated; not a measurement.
{"formula": "AsSeS", "space_group": "P2_1", "property": "second-order optical susceptibility", "method": {"name": "r²SCAN perturbation theory to third order, for the electrons at low frequency with the ions held, on the structure from r²SCAN+rVV10", "program": "The DFT code, with our own scripts for the figures over directions", "known_error": "In our tests on CdTe, ZnGeP₂, GaAs and ZnO, whose gaps in r²SCAN are under 1.5 eV, the largest entries were 1.2, 1.2, 1.35 and 3.2 times those measured with infrared light (ZnO's by Zu et al., arXiv:2304.14532), and a smaller entry was far rougher."}, "notes": ["The response has local fields but no excitons, and keeps r²SCAN's own gap, which is about 1.4 eV on its k-mesh, though a mesh can miss the band edges.", "d is half of χ⁽²⁾, in Voigt's notation with x along a, y along b and z normal to both. Symmetry, and Kleinman's at low frequency, gives the entries that aren't listed, and all change sign in the inverted crystal.", "A powder's d is Kurtz and Perry's root mean square over orientations, which ignores phase matching. The largest d is a size, without its sign.", "The remaining notes are on the crystal's structure and ground state.", "The gap in r²SCAN+rVV10 is typically 20 to 30% too narrow, by our tests."], "caution": "The crystal's structure or ground state is in some doubt; see the notes after the results.", "structure": {"cell": {"a": 6.556, "b": 7.584, "c": 6.626, "beta": 103.28}, "sites": [["As", "2a", 0.2211, 0, 0.3052], ["As", "2a", 0.2375, 0.5078, 0.1132], ["Se", "2a", 0.1043, 0.4035, 0.6061], ["Se", "2a", 0.3041, 0.6287, 0.7955], ["S", "2a", 0.1144, 0.0592, 0.9633], ["S", "2a", 0.3796, 0.7331, 0.324]], "relaxed_in": "r²SCAN+rVV10", "starting_structure": "a calculated one from the Alexandria database"}, "values": {"powder_d_pm_per_V": 13.9, "largest_d_with_pump_and_harmonic_polarised_alike_pm_per_V": 24.8, "light_polarised_for_that_d": "at θ = 65° from z and φ = 141° from x", "d_pm_per_V": {"d16": 15.7, "d14": -10.0, "d23": 5.2, "d22": -1.91}, "refractive_indices_for_light_polarised": {"along b": 2.491, "at θ = 44° from z and φ = 0° from x": 2.586, "at θ = 46° from z and φ = 180° from x": 2.691}, "miller_ratio_pm_per_V": 0.074}, "ground_state": {"method": "r²SCAN+rVV10", "program": "dft", "energy_above_hull_meV_per_atom": 82, "magnetic_order": "none"}, "notes_on_the_results": {"notes": ["Miller's ratio is the powder's d over the cube of the mean linear susceptibility. The run bounds its own numerical error at 0.15 pm/V in an entry of d.", "The remaining notes are on the crystal's structure and ground state.", "The crystal's relaxation moved far from the starting structure."]}, "run_times": {"this_property": ["r²SCAN DFPT Raman tensors and χ⁽²⁾ with their ground state (12 atoms, 48 k-points, further k-points of its own for the field's response): 2.4 min on 16 vCPUs (AMD EPYC)."]}}